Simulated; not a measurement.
{"formula": "NiWO4", "space_group": "P2/c", "property": "relaxed structure and ground state", "method": {"name": "BLYP", "program": "dft", "in_general": "The crystal is relaxed with density functional theory in a plane-wave PAW code, using BLYP, a GGA functional, with spin. DFT starts from a learned potential's guess (PET-MAD or PET-OMat) where that lies near the starting structure, and from the starting structure too where the guess goes far. A few collinear magnetic orders are tried wherever a moment survives, and the relaxation keeps the starting symmetry unless such an order lowers it. All this is at 0 K, for perfectly ordered crystals, without zero-point energy, spin–orbit coupling, a Hubbard U or long-range dispersion forces."}, "values": {"volume_Å3_per_atom": 11.27, "density_g_per_cm3": 7.53, "formation_energy_eV_per_atom": -1.819, "band_gap_eV": 1.2, "least_direct_gap_eV": 1.28, "magnetic_order": "antiferromagnetic", "net_spin_moment_μB_per_formula_unit": 0.0, "largest_atomic_spin_moment_μB": 1.52}, "structure": {"cell": {"a": 4.667, "b": 5.785, "c": 5.008, "beta": 90.18}, "sites": [["Ni", "2e", 0, 0.1555, 0.25], ["W", "2f", 0.5, 0.6786, 0.25], ["O", "4g", 0.2411, 0.1245, 0.5964], ["O", "4g", 0.2819, 0.3896, 0.0675]], "relaxed_in": "BLYP", "starting_structure": "a measured one from the Crystallography Open Database", "before_relaxation": {"space_group": "P2/c", "cell": {"a": 4.599, "b": 5.661, "c": 4.907, "beta": 90.03}, "sites": [["Ni", "2e", 0, 0.1616, 0.25], ["W", "2f", 0.5, 0.6786, 0.25], ["O", "4g", 0.2356, 0.1228, 0.6047], ["O", "4g", 0.2759, 0.3895, 0.0796]]}}, "measured": ["Measured at an unlisted temperature: a = 4.599 Å, b = 5.661 Å, c = 4.907 Å and β = 90.03° (Weitzel, Zeitschrift für Kristallographie 144, 238, 1976; COD 8103678). The relaxed volume is 5.8% larger. In the measured cell, the relaxed fractional coordinates put every atom within 0.07 Å of its measured place."], "notes_on_the_results": {"notes": ["Relaxed NiWO₄: space group P2/c, 12 atoms in the primitive cell, 11.27 Å³ per atom, 7.53 g/cm³", "Neighbours: Ni has 6 O (2 at 2.07, 2 at 2.10 and 2 at 2.12 Å) [NiO₆ octahedron, angles 80 to 100°]. W has 6 O (2 at 1.83, 2 at 1.93 and 2 at 2.16 Å) [WO₆ octahedron, uneven bonds, angles 75 to 103°]. O1 has 1 W at 1.83 Å and 2 Ni at 2.07 and 2.12 Å. O2 has 2 W at 1.93 and 2.16 Å and 1 Ni at 2.10 Å. The shortest Ni–Ni distance is 3.08 Å, W–W 3.25 Å and Ni–W 3.55 Å.", "Formation energy: −1.819 eV per atom, from ferromagnetic fcc Ni (space group Fm-3m), bcc W (space group Im-3m) and O₂ molecules.", "Magnetism: antiferromagnetic, with no net moment. Spins are parallel out to 3.08 Å, and opposed in all of the Ni–Ni pairs at 4.67 Å and in none at 4.71 Å. The spins form alternating (100) layers, 4.7 Å apart. The moments within atomic spheres, whose radii are about 0.4 of each atom's shortest bond and so grow with it, are Ni ±1.52, O1 ±0.07 μB.", "This is the lowest state found from 13 collinear starts. On the structure relaxed from parallel spins, rougher runs with fewer k-points give the states these energies in meV per Ni, by the share of Ni–Ni pairs that are opposed: this order (none at 3.08 Å, all at 4.67 Å and none at 4.71 Å), −26; none at 3.08 Å, none at 4.67 Å and all at 4.71 Å, −16.0; half at 3.08 Å, all at 4.67 Å and half at 4.71 Å, −14.9; half at 3.08 Å, none at 4.67 Å and half at 4.71 Å, −12.6; all at 3.08 Å, none at 4.67 Å and all at 4.71 Å, −11.9; parallel, 0. With the full k-points, and relaxed only where that promised a gain, this state lies 26 meV per Ni below parallel spins. This order promised next to none, so its structure is the one to which the parallel start relaxed. The list leaves out further states, from −11.4 up.", "Band gap (BLYP): 1.20 eV, indirect. The least direct gap is 1.28 eV. That is in the zone of the magnetic cell, which is twice as large as the crystal's primitive cell and folds its bands."]}, "run_times": {"this_calculation": ["BLYP single point, 15 runs: from 4 s (12 atoms, 90 k-points, light settings) to 38 s (12 atoms, 288 k-points, spin-polarised) on 4 vCPUs (Intel Xeon), summing to 4.1 min.", "BLYP single point, 5 runs (24 atoms, spin-polarised): from 6 s (48 k-points, light settings) to 24 s (144 k-points) on 16 vCPUs (Intel Xeon), summing to 61 s.", "BLYP relaxation (12 atoms, 144 k-points, spin-polarised, 10 steps): 2.2 min on 16 vCPUs (Intel Xeon).", "BLYP single point with band energies, 3 runs (24 atoms, 144 k-points, spin-polarised): from 13 s (bands at 9 k-points) to 35 s (bands at 93 k-points) on 16 vCPUs (Intel Xeon), summing to 68 s.", "Together these used 86 vCPU-minutes."]}}